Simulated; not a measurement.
{"formula": "As2S3", "space_group": "Pnma", "property": "orbital make-up of the electronic states", "method": {"name": "r²SCAN+rVV10, with Löwdin's projections of the states", "program": "our DFT code", "known_error": "In our tests on 61 crystals, our DFT code and VASP agreed within 0.05 eV on a centre and 1 point on a share nine times in ten, but another choice of orbitals often changes a share by 10 to 60% of itself, and typically moves a centre by 0.1 eV, or by 0.3 for an early metal's d and 0.7 for a metal's p."}, "notes": ["Our DFT code projects the states on free atoms' orbitals, made orthogonal by Löwdin's method, and our own script averages over energy, so counts and shares are approximate.", "A shell's centre is the mean energy of the middle 80% of its filled states, over all its element's atoms, and its marks are the means around their 10% and 90% points. Its count includes its share of the bonds, so a formally empty shell has one too.", "Energies are from the valence-band top, and states are counted down to −17 eV. A shell may have gaps between its marks, so its centre is a mean and needn't be a level. Weight in a distant band can pull a mark far out, and the centre too.", "The shares of the highest filled and the lowest empty state are means over any states that are degenerate with them. Those within 0.3 eV can differ, since a flatter band nearby can outweigh that state.", "The rest of the states lies in shells that aren't named, such as most elements' outer s, or in no orbital, as between the atoms.", "The remaining notes are on the crystal's structure and ground state.", "The gap in r²SCAN+rVV10 is typically 20 to 30% too narrow, by our tests."], "caution": "The crystal's structure or ground state is in some doubt; see the notes after the results.", "structure": {"cell": {"a": 11.213, "b": 3.536, "c": 11.1}, "sites": [["As", "4c", 0.0513, 0.25, 0.1741], ["As", "4c", 0.369, 0.25, 0.9596], ["S", "4c", 0.054, 0.25, 0.6182], ["S", "4c", 0.2023, 0.25, 0.3127], ["S", "4c", 0.3685, 0.25, 0.5617]], "relaxed_in": "r²SCAN+rVV10", "starting_structure": "a calculated one from the Open Quantum Materials Database"}, "values": {"filled_shells": {"As 4s": {"electrons_per_atom": 1.9, "centre_eV": -10.07, "lower_mark_eV": -15.0, "upper_mark_eV": -1.8}, "As 4p": {"electrons_per_atom": 2.6, "centre_eV": null, "lower_mark_eV": null, "upper_mark_eV": -1.7}, "S 3p": {"electrons_per_atom": 4.4, "centre_eV": -2.8, "lower_mark_eV": -6.8, "upper_mark_eV": -0.6}}, "shares_within_0.3_eV_of_the_valence_band_top_percent": {"S 3p": 78, "As 4s": 13, "As 4p": 6, "the rest": 2}, "shares_within_0.3_eV_of_the_conduction_band_bottom_percent": {"As 4p": 56, "S 3p": 20, "As 4s": 4, "the rest": 20}, "shares_of_the_highest_filled_state_percent": {"S 3p": 79, "As 4s": 14, "As 4p": 6, "the rest": 2}, "shares_of_the_lowest_empty_state_percent": {"As 4p": 56, "S 3p": 18, "As 4s": 5, "the rest": 21}}, "ground_state": {"method": "r²SCAN+rVV10", "program": "our DFT code", "energy_above_hull_meV_per_atom": 46, "magnetic_order": "none"}, "notes_on_the_results": {"notes": ["Part of As 4p lies far down, among the s bands, which pull its lower mark down to −12.5 eV, and can pull its centre too, which comes out at −4.73 eV, so neither is given as a value.", "The remaining notes are on the crystal's structure and ground state.", "The crystal lies 46 meV per atom above another structure of this formula, a measured one (COD 9008211) in space group P2_1/c, whose strongest bonds, judged by their lengths, form layers."]}, "run_times": {"this_property": ["Our DFT code, r²SCAN+rVV10 single point with density of states (20 atoms, 63 k-points, 400-point k-mesh for the density of states): 37 s on 16 vCPUs (AMD EPYC)."]}}